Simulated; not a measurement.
{"formula": "Sr2MnAlSe5", "space_group": "Cmc2_1", "property": "plasma frequency and Fermi velocity", "method": {"name": "r²SCAN+rVV10", "program": "The DFT code and BoltzTraP2 26.3.1", "known_error": "In our tests on 28 metals, its plasma frequencies missed the measured ones by 13% in the median and were mostly too high, most of all in the magnets Fe and FeSn, at 1.7 and 2.6 times the measured."}, "notes": ["BoltzTraP2 interpolated the bands from 1602 irreducible k-points. The sums over the Fermi surface are at 300 K, without spin–orbit coupling. The plasma frequency is Drude's, unscreened. All electrons are taken to have one mean free path λ, which isn't calculated. Correlations that make electrons heavier are left out.", "These are the figures of the magnetic order that is given, and can change much with that order.", "The remaining notes are on the crystal's structure and ground state.", "Without a U, r²SCAN+rVV10 can turn an insulating sulfide or selenide with moments into a metal, as r²SCAN did GaV₄S₈ in our tests, though most such metals had no gap in HSE06 either.", "r²SCAN+rVV10 can give a metal moments that are too large, or that the real one lacks, and can choose the wrong order."], "values": {"plasma_frequency_eV": 1.35, "rms_fermi_velocity_1e5_m_per_s": 2.11, "resistivity_times_mean_free_path_1e-16_ohm_m2": 63.2, "lowest_plasma_frequency_eV": 1.15, "highest_plasma_frequency_eV": 1.56, "resistivity_times_mean_free_path_along_best_axis_1e-16_ohm_m2": 47.8, "resistivity_times_mean_free_path_along_worst_axis_1e-16_ohm_m2": 76.4, "spin_polarisation_of_current_percent": 100}, "structure": {"cell": {"a": 3.993, "b": 17.791, "c": 12.639}, "sites": [["Sr", "4a", 0, 0.1164, 0], ["Sr", "4a", 0, 0.131, 0.3652], ["Mn", "4a", 0, 0.2106, 0.6536], ["Al", "4a", 0, 0.4349, 0.2463], ["Se", "4a", 0, 0.0543, 0.6377], ["Se", "4a", 0, 0.2872, 0.0204], ["Se", "4a", 0, 0.306, 0.3006], ["Se", "4a", 0, 0.3518, 0.6779], ["Se", "4a", 0, 0.5009, 0.405]], "relaxed_in": "r²SCAN+rVV10", "starting_structure": "a calculated one from the Alexandria database"}, "ground_state": {"method": "r²SCAN+rVV10", "program": "dft", "energy_above_hull_meV_per_atom": 59, "magnetic_order": "ferromagnetic"}, "notes_on_the_results": {"notes": ["The plasma frequency is 1.56 eV along b, 1.32 along a and 1.15 along c, with a root mean square of 1.35.", "The resistivity times λ is 47.8 × 10⁻¹⁶ Ω m² along b, 74.4 along a and 76.4 along c, with a harmonic mean of 63.2.", "The mean plasma frequency is 1.35 eV for the majority spin and 0.00 eV for the minority spin, which add in squares. In these sums the two spins have 0.39 and 0.00 states per eV and atom. With one relaxation time, the current's spin polarisation is 100%, in favour of the majority spin."]}, "run_times": {"this_property": ["r²SCAN+rVV10 single point with band energies, 13 runs (18 atoms, 300 k-points, spin-polarised): from 1.7 min (bands at 102 k-points) to 4.0 min (bands at 320 k-points) on 16 vCPUs (AMD EPYC), summing to 37 min.", "BoltzTraP2, band interpolation and Boltzmann transport, 5 runs (18 atoms, 7 bands): from 3 s (48 irreducible k-points) to 13 s (1,602 irreducible k-points) on 4 vCPUs (AMD EPYC), summing to 26 s.", "Together these used 9.9 vCPU-hours."]}}